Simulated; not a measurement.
{"formula": "Ca3Au7Sn2Ge2", "space_group": "Imm2", "property": "relaxed structure and formation energy", "method": {"name": "r²SCAN", "program": "dft", "known_error": "On alloys and other crystals with few anions or none in our tests, it missed measured formation enthalpies by 0.05 eV per atom and volumes by 1.5% on average. Its competing phases and elements may have used any of our builds. Put on one zero, their energies agreed within 0.13 meV per atom in nine of ten, but about one magnetic run in fifty ended in another state."}, "notes": ["A learned potential took the relaxation's first steps, and DFT finished it. No distortion of lower symmetry was looked for, except any that an order of spins or orbitals brings, so the crystal may be unstable against one.", "The values with spin–orbit coupling rest on a further run, with no atom moved. All the others leave it out.", "The hull is built from a list of measured and predicted phases of these elements, in the same method. Most of those were relaxed by a learned potential and then loosely by DFT, which in a few left the potential's cell as it was.", "In our tests the cohesive energies of 22 transition metals missed by 0.4 eV per atom on average, and a compound carries its elements' errors in proportion.", "The states at the Fermi level are averaged over about 0.1 eV.", "A label such as Ca1 counts that element's sites, in the structure's order.", "The formation energy is relative to fcc Ca, fcc Au, grey Sn and diamond Ge.", "Our list of phases has no other structure of this formula, so none was compared.", "r²SCAN puts grey tin, the reference for Sn, about 0.1 eV per atom too far below white tin, the metal (against the real difference in Mehl et al., arXiv:2010.07168). So a metal's formation energy can be about 0.1 eV too high for each Sn atom, as our fit to measured intermetallics also finds, with a wide scatter. That changes its energy above the hull only where elemental Sn is a competing phase."], "values": {"formation_energy_eV_per_atom": -0.546, "energy_above_hull_meV_per_atom": 11, "cohesive_energy_eV_per_atom": 3.72, "band_gap_eV": 0.0, "states_at_fermi_level_per_eV_per_atom": 0.34, "unenhanced_sommerfeld_coefficient_mJ_per_K2_per_mol_of_atoms": 0.81, "density_g_per_cm3": 10.57, "volume_Å3_per_atom": 21.12, "magnetic_order": "none", "formation_energy_with_spin_orbit_eV_per_atom": -0.555, "band_gap_with_spin_orbit_eV": 0.0, "states_at_fermi_level_with_spin_orbit_per_eV_per_atom": 0.34, "dimensions_of_bonding": 3, "is_polar": true, "nearest_neighbours_Å": {"Au–Ge": 2.52, "Sn–Ge": 2.74, "Au–Sn": 2.8, "Au–Au": 2.9, "Ca–Au": 3.01}, "neighbours": {"Ca1": "6 Au (2 at 3.01 and 4 at 3.25 Å), 4 Ge at 3.40 Å and 2 Sn at 3.40 Å", "Ca2": "9 Au at 3.13 to 3.52 Å, 3 Ge (2 at 3.25 and 1 at 3.51 Å) and 3 Sn (2 at 3.39 and 1 at 3.51 Å)", "Au1": "6 Au (2 at 2.90 and 4 at 2.93 Å), 2 Sn at 2.96 Å and 4 Ca at 3.38 Å", "Au2": "2 Ge at 2.79 Å, 6 Au (2 at 2.90 and 4 at 2.91 Å) and 2 Ca at 3.13 Å", "Au3": "4 Sn at 2.86 Å, 4 Au (2 at 2.93 and 2 at 2.95 Å) and 2 Ca at 3.16 Å", "Au4": "2 Ge at 2.57 Å (121° apart), 4 Au (2 at 2.91, 1 at 2.93 and 1 at 3.08 Å) and 4 Ca (1 at 3.01, 2 at 3.30 and 1 at 3.52 Å)", "Au5": "1 Ge at 2.52 Å, 2 Sn at 2.80 Å, 2 Au at 2.95 and 3.08 Å and 4 Ca (2 at 3.18 and 2 at 3.25 Å)", "Sn": "1 Ge at 2.74 Å, 5 Au (2 at 2.80, 2 at 2.86 and 1 at 2.96 Å), 4 Ca (2 at 3.39, 1 at 3.40 and 1 at 3.51 Å) and 1 Sn at 3.42 Å", "Ge": "4 Au (1 at 2.52, 2 at 2.57 and 1 at 2.79 Å), 1 Sn at 2.74 Å and 5 Ca (2 at 3.25, 2 at 3.40 and 1 at 3.51 Å)"}, "lowest_mixture_of_other_formulas": [{"formula": "CaAuGe", "space_group": "Pnma", "share_of_atoms": 0.327, "formation_energy_eV_per_atom": -0.788, "structure_is_from": "the Materials Project"}, {"formula": "Ca3Au9Ge2", "space_group": "Pnnm", "share_of_atoms": 0.238, "formation_energy_eV_per_atom": -0.557, "structure_is_from": "the Materials Project"}, {"formula": "Ca4Au10Sn3", "space_group": "Cmce", "share_of_atoms": 0.231, "formation_energy_eV_per_atom": -0.61, "structure_is_by_analogy": true}, {"formula": "AuSn", "space_group": "P6_3/mmc", "share_of_atoms": 0.204, "formation_energy_eV_per_atom": -0.13, "structure_is_from": "the Materials Project"}], "energy_above_that_mixture_meV_per_atom": 11}, "structure": {"cell": {"a": 4.474, "b": 13.111, "c": 10.081}, "sites": [["Ca", "2a", 0, 0, 0], ["Ca", "4d", 0, 0.3071, 0.031], ["Au", "2a", 0, 0, 0.5315], ["Au", "2b", 0, 0.5, 0.2138], ["Au", "2b", 0, 0.5, 0.8439], ["Au", "4d", 0, 0.1376, 0.7604], ["Au", "4d", 0, 0.3492, 0.6271], ["Sn", "4d", 0, 0.1303, 0.292], ["Ge", "4d", 0, 0.3287, 0.3785]], "relaxed_in": "r²SCAN", "before_relaxation": {"source": "a calculated one, made by putting other elements into a structure from the Materials Project or the Crystallography Open Database and relaxing it with the learned potential PET-OMat", "space_group": "Imm2", "cell": {"a": 4.527, "b": 13.248, "c": 10.136}, "sites": [["Ca", "2a", 0, 0, 0], ["Ca", "4d", 0, 0.3059, 0.0321], ["Au", "2a", 0, 0, 0.5313], ["Au", "2b", 0, 0.5, 0.215], ["Au", "2b", 0, 0.5, 0.8468], ["Au", "4d", 0, 0.1392, 0.7577], ["Au", "4d", 0, 0.3501, 0.6286], ["Sn", "4d", 0, 0.1317, 0.2938], ["Ge", "4d", 0, 0.3307, 0.3791]]}}, "notes_on_the_results": {"notes": ["No lower state came from starting with parallel spins."]}, "run_times": {"relaxation_and_ground_state": ["The learned potential PET-MAD, first guess at the structure, which DFT may not use (14 atoms): 14 s on 4 vCPUs (AMD EPYC).", "r²SCAN single point (14 atoms, 45 k-points, spin-polarised): 3 s on one H100 GPU.", "r²SCAN single point, 4 runs (14 atoms): from 31 s (135 k-points, light settings) to 70 s (135 k-points, spin-polarised, light settings) on 4 vCPUs (Intel Xeon), summing to 3.2 min.", "r²SCAN relaxation, 2 runs (14 atoms): 2.0 min (135 k-points, 6 steps) and 2.3 min (288 k-points, 5 steps) on 4 vCPUs (Intel Xeon).", "r²SCAN single point with band energies (14 atoms, 160 k-points, bands at 148 k-points): 1.9 min on 4 vCPUs (Intel Xeon Platinum 8488C).", "r²SCAN single point with density of states (14 atoms, 81 k-points, 648-point k-mesh for the density of states): 50 s on 16 vCPUs (Intel Xeon).", "r²SCAN+SOC single point with density of states (14 atoms, 81 k-points, 648-point k-mesh for the density of states): 6 s on one H100 GPU.", "Together these used 52 vCPU-minutes and 9 s of an H100."]}}